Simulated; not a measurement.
{"formula": "C32H20Cl4Cu2N2O8", "space_group": "C2/m", "property": "electric field gradients and quadrupole couplings", "method": {"name": "r²SCAN+rVV10", "program": "dft", "known_error": "In our tests on 74 crystals, none a known magnet or with a U, 83 quadrupole couplings lay typically 10% from the measured ones, but small ones can be far off, and in four salts with nearly degenerate d orbitals Fe's Mössbauer splittings were mostly 1.6 to 3 times too large."}, "notes": ["The gradients are for atoms at rest. Vzz is the tensor's principal value of largest size. A coupling is the size of eQVzz/h, for the isotope's tabulated quadrupole moment Q (Stone, IAEA, INDC(NDS)-0833, 2021). A site's number counts its element's sites in the structure's order.", "The gradients are those of the magnetic state, whose order, uneven filling of the orbitals or slight distortion can give a site a gradient or an asymmetry that the structure's symmetry forbids. Where it makes a site's atoms differ, the largest is given. An NQR line leaves out the hyperfine field of that order, which would split it.", "Our tests had no ²H, and no ¹⁴N in a molecule. Where water or a CH₃, NH₃ or NH₄ group turns, a measured coupling is an average, and can be far smaller.", "The remaining notes are on the crystal's structure and ground state.", "r²SCAN binds monovalent Cu in oxides too weakly against divalent Cu and the metal, by about 0.1 eV for each Cu atom in our test against measurement. So it makes Cu₂O unstable against CuO and Cu, though the real one is stable. r²SCAN binds monovalent Cu in halides too weakly against divalent Cu and the metal, by 0.3 to 0.5 eV for each Cu atom in our tests against measurement. So it makes the real CuCl, CuBr and CuI unstable, and halides with less Cu too stable.", "Without a U, the gap in r²SCAN+rVV10 of a compound with moments on an open d shell can be several times too narrow.", "r²SCAN+rVV10 can choose the wrong magnetic order, or give one to a crystal that really has none."], "caution": "Some of these results are doubtful; see the notes after them.", "values": {"sites": {"N": {"Vzz_1e21_V_per_m2": -8.79, "asymmetry": 0.44, "isotope": "14N", "quadrupole_coupling_size_MHz": 4.35, "highest_NQR_line_MHz": 3.74}, "H1": {"Vzz_1e21_V_per_m2": 2.82, "asymmetry": 0.08, "isotope": "2H", "quadrupole_coupling_size_MHz": 0.195, "highest_NQR_line_MHz": 0.15}, "H2": {"Vzz_1e21_V_per_m2": 2.85, "asymmetry": 0.03, "isotope": "2H", "quadrupole_coupling_size_MHz": 0.197, "highest_NQR_line_MHz": 0.15}, "H3": {"Vzz_1e21_V_per_m2": 2.81, "asymmetry": 0.07, "isotope": "2H", "quadrupole_coupling_size_MHz": 0.194, "highest_NQR_line_MHz": 0.149}, "H4": {"Vzz_1e21_V_per_m2": 2.87, "asymmetry": 0.07, "isotope": "2H", "quadrupole_coupling_size_MHz": 0.198, "highest_NQR_line_MHz": 0.152}, "H5": {"Vzz_1e21_V_per_m2": 2.87, "asymmetry": 0.03, "isotope": "2H", "quadrupole_coupling_size_MHz": 0.199, "highest_NQR_line_MHz": 0.151}, "Cu": {"Vzz_1e21_V_per_m2": -17.9, "asymmetry": 0.08, "Vzz_axis": "along b (towards a neighbouring N)", "isotope": "63Cu", "quadrupole_coupling_size_MHz": 95.1, "highest_NQR_line_MHz": 47.6}, "C1": {"Vzz_1e21_V_per_m2": -3.77, "asymmetry": 0.57}, "C2": {"Vzz_1e21_V_per_m2": 2.18, "asymmetry": 0.68}, "C3": {"Vzz_1e21_V_per_m2": 3.56, "asymmetry": 0.5}, "C4": {"Vzz_1e21_V_per_m2": -3.76, "asymmetry": 0.57}, "C5": {"Vzz_1e21_V_per_m2": 2.16, "asymmetry": 0.66}, "C6": {"Vzz_1e21_V_per_m2": 3.54, "asymmetry": 0.45}, "C7": {"Vzz_1e21_V_per_m2": 2.73, "asymmetry": 0.31}, "C8": {"Vzz_1e21_V_per_m2": 3.07, "asymmetry": 0.72}, "C9": {"Vzz_1e21_V_per_m2": 3.43, "asymmetry": 0.08}, "C10": {"Vzz_1e21_V_per_m2": 2.49, "asymmetry": 0.28}, "C11": {"Vzz_1e21_V_per_m2": 3.38, "asymmetry": 0.05}, "O1": {"Vzz_1e21_V_per_m2": 10.3, "asymmetry": 0.86, "isotope": "17O", "quadrupole_coupling_size_MHz": 6.37, "highest_NQR_line_MHz": 1.72}, "O2": {"Vzz_1e21_V_per_m2": 10.4, "asymmetry": 0.9, "isotope": "17O", "quadrupole_coupling_size_MHz": 6.43, "highest_NQR_line_MHz": 1.73}, "Cl1": {"Vzz_1e21_V_per_m2": 34.5, "asymmetry": 0.12, "isotope": "35Cl", "quadrupole_coupling_size_MHz": 68.2, "highest_NQR_line_MHz": 34.2}, "Cl2": {"Vzz_1e21_V_per_m2": 34.3, "asymmetry": 0.13, "isotope": "35Cl", "quadrupole_coupling_size_MHz": 67.8, "highest_NQR_line_MHz": 34.0}}}, "structure": {"cell": {"a": 16.185, "b": 9.658, "c": 12.18, "beta": 122.84}, "sites": [["N", "4g", 0, 0.1432, 0], ["H", "8j", 0.0242, 0.2227, 0.7535], ["H", "8j", 0.1179, 0.2785, 0.4049], ["H", "8j", 0.1513, 0.1311, 0.1202], ["H", "8j", 0.1467, 0.2777, 0.6268], ["H", "8j", 0.2059, 0.2216, 0.878], ["Cu", "4g", 0, 0.3682, 0], ["C", "4i", 0.0142, 0, 0.739], ["C", "4i", 0.2172, 0, 0.8817], ["C", "4i", 0.3255, 0, 0.9435], ["C", "4i", 0.3554, 0, 0.364], ["C", "4i", 0.3896, 0, 0.6122], ["C", "4i", 0.4246, 0, 0.7536], ["C", "8j", 0.0639, 0.1258, 0.7773], ["C", "8j", 0.0838, 0.0718, 0.0666], ["C", "8j", 0.1227, 0.3753, 0.4528], ["C", "8j", 0.1396, 0.3743, 0.5772], ["C", "8j", 0.1658, 0.1248, 0.8487], ["O", "8j", 0.0599, 0.3836, 0.191], ["O", "8j", 0.1326, 0.3834, 0.0343], ["Cl", "4i", 0.1138, 0, 0.3599], ["Cl", "4i", 0.3438, 0, 0.2136]], "relaxed_in": "r²SCAN+rVV10", "starting_structure": "a measured one from the Crystallography Open Database"}, "ground_state": {"method": "r²SCAN+rVV10", "program": "dft", "energy_above_hull_meV_per_atom": 265, "magnetic_order": "antiferromagnetic"}, "notes_on_the_results": {"notes": ["By Löwdin's projections, Cu's d orbitals hold 9.28 electrons, and dxy + dx²−y² − (dxz + dyz)/2 − dz² is −0.60, with z along the axis of Vzz. These counts move charge from anions to cations, so they compare only between sites with like neighbours, and to about 0.03 electron. A positive imbalance makes Vzz more positive, but uneven p orbitals, which aren't counted, often outweigh it.", "Where the asymmetry is near 1, Vzz's sign and axis say little."]}, "run_times": {"this_property": ["r²SCAN+rVV10 single point with electric field gradients (68 atoms, 48 k-points, spin-polarised): 2.0 min on 16 vCPUs (AMD EPYC).", "r²SCAN+rVV10 single point (68 atoms, 48 k-points, spin-polarised): 2.4 min on 16 vCPUs (AMD EPYC).", "Together these used 70 vCPU-minutes."]}}